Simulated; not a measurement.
{"formula": "Hf5Ge3B", "space_group": "P6_3/mcm", "property": "electric field gradients and quadrupole couplings", "method": {"name": "r²SCAN", "program": "dft", "known_error": "In our tests on 74 crystals, 83 quadrupole couplings of various elements lay typically 10% from the measured ones, and within 25% four times in five, though small ones can be far off."}, "notes": ["The gradients are for atoms at rest. Vzz is the tensor's principal value of largest size. A coupling is the size of eQVzz/h, for the isotope's tabulated quadrupole moment Q (Stone, IAEA, INDC(NDS)-0833, 2021). A site's number counts its element's sites in the structure's order.", "Spin–orbit coupling is left out, which can move the gradients at and beside Hf. In our tests it moved some heavy elements' by next to nothing, and Bi's in Bi₂Se₃ by over half."], "caution": "Some of these results are doubtful; see the notes after them.", "values": {"sites": {"Hf1": {"Vzz_1e21_V_per_m2": -5.17, "asymmetry": 0.0, "isotope": "177Hf", "quadrupole_coupling_size_MHz": 421, "highest_NQR_line_MHz": 90.3}, "Hf2": {"Vzz_1e21_V_per_m2": -13.0, "asymmetry": 0.08, "isotope": "177Hf", "quadrupole_coupling_size_MHz": 1062, "highest_NQR_line_MHz": 227}, "Ge": {"Vzz_1e21_V_per_m2": 7.25, "asymmetry": 0.95, "isotope": "73Ge", "quadrupole_coupling_size_MHz": 34.4, "highest_NQR_line_MHz": 5.28}, "B": {"Vzz_1e21_V_per_m2": 0.73, "asymmetry": 0.0, "Vzz_axis": "along c", "isotope": "11B", "quadrupole_coupling_size_MHz": 0.72, "highest_NQR_line_MHz": 0.36}}}, "structure": {"cell": {"a": 8.013, "c": 5.582}, "sites": [["Hf", "4d", "1/3", "2/3", 0], ["Hf", "6g", 0.2407, 0, 0.25], ["Ge", "6g", 0.6021, 0, 0.25], ["B", "2b", 0, 0, 0]], "relaxed_in": "r²SCAN", "starting_structure": "a calculated one from the Open Quantum Materials Database"}, "ground_state": {"method": "r²SCAN", "program": "dft", "energy_above_hull_meV_per_atom": 10, "magnetic_order": "none"}, "notes_on_the_results": {"notes": ["By Löwdin's projections, B's p orbital along the axis of Vzz holds 0.79 electrons, and the two across it 0.92 each on average. These counts move charge from anions to cations, so they compare only between sites with like neighbours, and to about 0.03 electron. In our tests an imbalance of under 0.2 electron followed the gradient poorly.", "At Hf1, Hf2 and Ge, a coarser mesh of k-points may change the gradient by up to a quarter, or by 0.04 × 10²¹ V/m² where it is small.", "Where the asymmetry is near 1, Vzz's sign and axis say little."]}, "run_times": {"this_property": ["r²SCAN single point with electric field gradients (18 atoms, 768 k-points): 41 s on 16 vCPUs (Intel Xeon).", "r²SCAN single point with electric field gradients (18 atoms, 324 k-points): 27 s on 4 vCPUs (AMD EPYC).", "r²SCAN single point (18 atoms, 324 k-points): 43 s on 4 vCPUs (AMD EPYC).", "Together these used 16 vCPU-minutes."]}}